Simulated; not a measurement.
{"formula": "BeO", "space_group": "P4_2/mnm", "property": "electronic permittivity and Born charges", "method": {"name": "HSE06 perturbation theory, with the ions held, on the structure from r²SCAN", "program": "dft", "known_error": "In our tests of HSE06 on 19 crystals without moments, the electronic permittivity was typically 2% from the measured one, and at worst 35% too low."}, "notes": ["The indices and the reflectance, at normal incidence, hold well below the gap and above the vibrations, and the polarisability is by Clausius and Mossotti's relation. A single permittivity is a mean over directions, and the single index and the reflectance follow from the mean electronic permittivity. The principal indices are listed lowest first, and the birefringence is their spread.", "Tensors have x along a and y in the plane of a and b, and a Born tensor is that of the atom at its site's listed position, with a row for each direction of the field.", "The structure's stability wasn't tested in HSE06.", "The remaining notes are on the crystal's structure and ground state.", "A real form can lie above another if it is made at high pressure or temperature. DFT can also misrank two forms, as r²SCAN puts rutile above anatase, and hcp Co above bcc.", "The gap in r²SCAN is typically 20 to 30% too narrow, by our tests."], "caution": "The crystal's structure or ground state is in some doubt; see the notes after the results.", "values": {"electronic_permittivity": 2.86, "refractive_index": 1.69, "principal_refractive_indices": [1.683, 1.696, 1.696], "birefringence": 0.013, "reflectance_below_the_gap": 0.066, "electronic_polarisability_Å3_per_formula_unit": 1.3, "electronic_permittivity_tensor": [[2.88, 0, 0], [0, 2.88, 0], [0, 0, 2.83]], "born_charges_e": [{"site": "Be", "mean": 1.82, "tensor": [[1.83, 0.13, 0], [0.13, 1.83, 0], [0, 0, 1.81]]}, {"site": "O", "mean": -1.82, "tensor": [[-1.83, 0.22, 0], [0.22, -1.83, 0], [0, 0, -1.81]]}]}, "measured": ["Measured on BeO (wurtzite, P63mc): electronic permittivity 3.", "Measured on BeO (P63mc): electronic permittivity 3 (optical dielectric constant).", "Measured on BeO (hexagonal, P63mc): refractive index 1.72 (at 589 nm).", "Measured on BeO (bromellite (wurtzite type), P63mc): refractive index 1.719 (at 589 nm).", "Measured on BeO (P63mc): size of the birefringence 0.014 (single crystal)."], "structure": {"cell": {"a": 4.604, "c": 2.683}, "sites": [["Be", "4f", 0.1733, 0.1733, 0], ["O", "4g", 0.1888, 0.8112, 0]], "relaxed_in": "r²SCAN", "starting_structure": "a calculated one from the Materials Project"}, "ground_state": {"method": "r²SCAN", "program": "dft", "energy_above_hull_meV_per_atom": 15, "magnetic_order": "none"}, "notes_on_the_results": {"notes": ["The remaining notes are on the crystal's structure and ground state.", "The crystal lies 15 meV per atom above another structure of this formula, a measured one (COD 9008861) in space group P6_3mc."]}, "run_times": {"this_property": ["HSE06 single point (8 atoms, 48 k-points): 8 s on 16 vCPUs (Intel Xeon).", "HSE06 DFPT permittivity and Born charges with their ground state (8 atoms, 48 k-points, 96-point k-mesh for the field's response in a reduced basis, 45-point k-mesh for the exact exchange in that response): 1.8 min on 16 vCPUs (Intel Xeon).", "Together these used 30 vCPU-minutes."]}}